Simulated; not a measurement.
{"formula": "Ce2Ni2In", "space_group": "P4/mbm", "property": "orbital make-up of the electronic states", "method": {"name": "r²SCAN, with Löwdin's projections of the states", "program": "our DFT code", "known_error": "In our tests on 61 crystals, our DFT code and VASP agreed within 0.05 eV on a centre and 1 point on a share nine times in ten, but another choice of orbitals often changes a share by 10 to 60% of itself, and typically moves a centre by 0.1 eV, or by 0.3 for an early metal's d and 0.7 for a metal's p."}, "notes": ["Our DFT code projects the states on free atoms' orbitals, made orthogonal by Löwdin's method, and our own script averages over energy, so counts and shares are approximate.", "A shell's centre is the mean energy of the middle 80% of its filled states, over all its element's atoms, and its marks are the means around their 10% and 90% points. Its count includes its share of the bonds, so a formally empty shell has one too.", "Energies are from the Fermi level, and states are counted down to −12 eV, or −17 for Ce 5d, In 5s and In 5p. A shell may have gaps between its marks, so its centre is a mean and needn't be a level. Weight in a distant band can pull a mark far out, and the centre too.", "Densities of states are of both spins, and are converged to about 5%, except beside narrow peaks and in dips. Those at the Fermi level are averaged over about 0.1 eV, so beside a steep edge they take in its tail.", "The rest of the states lies in shells that aren't named, such as most elements' outer s, or in no orbital, as between the atoms. Most metals' empty p shells aren't projected on, so their neighbours' counts and shares take in part of that weight.", "The d shell of Ce is wide enough to take in part of the neighbours' states, so its weight in the filled states and at the Fermi level can be too high.", "These states are calculated without spin–orbit coupling, which would split Ce 4f and In 5p.", "The remaining notes are on the crystal's structure and ground state.", "r²SCAN leaves the 4f electron of trivalent Ce at the Fermi level, which can make an insulator a metal. A partly filled 4f shell has several states in r²SCAN, and a calculation can end in one that is up to 0.1 eV per atom above the lowest."], "structure": {"cell": {"a": 7.516, "c": 3.597}, "sites": [["Ce", "4g", 0.1722, 0.6722, 0], ["Ni", "4h", 0.3746, 0.8746, 0.5], ["In", "2b", 0, 0, 0.5]], "relaxed_in": "r²SCAN", "starting_structure": "a calculated one from the Materials Project"}, "values": {"filled_shells": {"Ce 5d": {"electrons_per_atom": 2.6, "centre_eV": -2.24, "lower_mark_eV": -4.6, "upper_mark_eV": -0.4}, "Ce 4f": {"electrons_per_atom": 1.0, "centre_eV": -0.81, "lower_mark_eV": -2.3, "upper_mark_eV": -0.1}, "Ni 3d": {"electrons_per_atom": 8.8, "centre_eV": -2.08, "lower_mark_eV": -2.8, "upper_mark_eV": -1.3}, "In 5s": {"electrons_per_atom": 1.1, "centre_eV": -5.67, "lower_mark_eV": -6.6, "upper_mark_eV": -2.5}, "In 5p": {"electrons_per_atom": 2.0, "centre_eV": -1.99, "lower_mark_eV": -4.0, "upper_mark_eV": -0.4}}, "states_at_the_fermi_level_per_eV_per_atom": 1.32, "mean_states_per_eV_per_atom_in_ranges_from_the_fermi_level": {"−1.5 to 0 eV": 0.94, "−0.3 to 0 eV": 1.12, "0 to 0.3 eV": 1.48, "0 to 1.5 eV": 4.0}, "shares_at_the_fermi_level_percent": {"Ce 4f": 56, "Ce 5d": 23, "Ni 3d": 7, "In 5p": 6, "the rest": 7}, "states_at_the_fermi_level_per_eV_per_atom_of_its_element": {"Ce 5d": 0.77, "Ce 4f": 1.84, "Ni 3d": 0.22, "In 5s": 0.027, "In 5p": 0.42}}, "ground_state": {"method": "r²SCAN", "program": "our DFT code", "energy_above_hull_meV_per_atom": 0, "magnetic_order": "none"}, "notes_on_the_results": {"notes": ["Within 1.5 eV of the Fermi level the density of states, per eV and atom and averaged over about 0.1 eV, is highest (13.26) at +0.55 eV. It stays above half of that from +0.43 to +0.78 eV. Within 1.5 eV of the Fermi level it is lowest (0.65) at −0.90 eV.", "The remaining notes are on the crystal's structure and ground state.", "One compound that might be among its lowest competing phases, Ce₁₁Ni₄In₉ (from the Materials Project, space group Cmmm, with 24 atoms in its primitive cell), went uncalculated, so the energy above the hull may be too low."]}, "run_times": {"this_property": ["Our DFT code, r²SCAN single point with density of states (10 atoms, 250 k-points, 1,458-point k-mesh for the density of states): 42 s on 16 vCPUs (AMD EPYC)."]}}